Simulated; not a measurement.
{"series": "Si in place of Al at the interfaces of IrAl (CsCl type)", "what_changes": "the other material or the faces that meet", "about": "These values are gathered from the members' own records, and the series may have further members that aren't given here. A pair of members is compared in the methods that have both. The methods disagree on it if two put it in opposite orders, each by more than any stated margin, and it's otherwise too close to tell if one is within that margin. Signs are counted likewise. A percentage is null where the mean size is within the margin. Agreement between methods doesn't show that they're right.", "quantities": [{"quantity": "segregation energy, in eV: the guest's lowest form at the interface less its lowest in the bulk, so negative where it's bound", "methods_and_checks": ["r²SCAN relaxations, from a learned potential's search, with the other methods as single points on those structures, scaled to their own lattices. They're at 0 K, with one guest in a small periodic cell. A guest is kept to its named sort of site, in the bulk too, though it may prefer another. In our tests on 6 cases at interfaces, twice the area moved the lowest segregation energy by 0.04 eV on average (8% of the mean size, and at most 0.11 eV), and the change in the work of separation by 0.07 eV on average (8% of the mean size, and at most 0.18 eV). Harder searches on other potentials found a form over 0.05 eV lower, in the bulk or at the interface, in none of 20 random cases, and on the faces in 4 of 20. None of those tests had a compound wire or SiO2. Too few measurements could be compared to pass or fail our segregation energies at interfaces. Against the only one, a loosely measured enthalpy at Al's interface with Al₂O₃, r²SCAN bound the guest too weakly, by 57% of the measured size."], "members": [{"member": "coincidence interface of IrAl(110) with Ta-terminated WC-type TaN(0001)", "r²SCAN": -1.04, "PBEsol": -0.96, "RPBE": -0.92}, {"member": "metastable form of the coincidence interface of IrAl(110) with O-terminated α-quartz SiO2(0001)", "note": "The clean interface is only metastable. In r²SCAN, at the interface, the cell without the guest is magnetic, which may be an artefact. The clean interface already has Ir on sites of the crystal's Al (1.3 to 1.4 Å from the plane). Sites here are named by their atoms in the clean cell. So a guest or vacancy in such an atom's place is really on the other sublattice, and its binding includes that antisite's removal, while the other element in its place restores the crystal's order.", "r²SCAN": -1.43, "PBEsol": -1.24, "RPBE": -1.25}, {"member": "coincidence interface of IrAl(110) with O-terminated α-quartz SiO2(0001)", "note": "In r²SCAN, at the interface, the cell without the guest is magnetic, which may be an artefact. The clean interface already has Ir on sites of the crystal's Al (1.3 to 1.4 Å from the plane). Sites here are named by their atoms in the clean cell. So a guest or vacancy in such an atom's place is really on the other sublattice, and its binding includes that antisite's removal, while the other element in its place restores the crystal's order.", "r²SCAN": -1.39, "PBEsol": -1.21, "RPBE": -1.22}], "agreement": {"margin": 0.05, "all methods": {"on_each_member's_sign": {"agree": 3, "disagree": 0}, "on_each_pair's_order": {"agree": 2, "disagree": 0, "too_close_to_tell": 1}}, "PBEsol against r²SCAN": {"on_each_member's_sign": {"agree": 3, "disagree": 0}, "on_each_pair's_order": {"agree": 2, "disagree": 0, "too_close_to_tell": 1}, "mean_difference": 0.15, "mean_absolute_difference_as_percent_of_the_mean_size": 11.7, "mean_absolute_difference_in_changes_between_members_as_percent_of_their_mean_size": 28.2}, "RPBE against r²SCAN": {"on_each_member's_sign": {"agree": 3, "disagree": 0}, "on_each_pair's_order": {"agree": 2, "disagree": 0, "too_close_to_tell": 1}, "mean_difference": 0.157, "mean_absolute_difference_as_percent_of_the_mean_size": 12.2, "mean_absolute_difference_in_changes_between_members_as_percent_of_their_mean_size": 15.4}}}, {"quantity": "change in the ideal work of separation, in eV for each guest, when the interface is parted into two free faces, with the guest on the face of the wire", "methods_and_checks": ["r²SCAN relaxations, from a learned potential's search, with the other methods as single points on those structures, scaled to their own lattices. They're at 0 K, with one guest in a small periodic cell. A guest is kept to its named sort of site, in the bulk too, though it may prefer another. In our tests on 6 cases at interfaces, twice the area moved the lowest segregation energy by 0.04 eV on average (8% of the mean size, and at most 0.11 eV), and the change in the work of separation by 0.07 eV on average (8% of the mean size, and at most 0.18 eV). Harder searches on other potentials found a form over 0.05 eV lower, in the bulk or at the interface, in none of 20 random cases, and on the faces in 4 of 20. None of those tests had a compound wire or SiO2. This sort missed its lab check, of the sign of a guest's effect on adhesion. With the guest in the lowest form that counted on either face, r²SCAN (in some cases r²SCAN+rVV10) had the right sign in 12 of 13 cases where it lowers a measured adhesion, and in 6 of 11 where it raises one (3 of 11 before we found values on oxides' faces unsound, and stopped counting them). With the guest kept on the wire's face those were 9 of 13 and 9 of 11. Most of the measurements are loose, and a bare face can be far more reactive than a real one."], "members": [{"member": "coincidence interface of IrAl(110) with Ta-terminated WC-type TaN(0001)", "note": "In r²SCAN, on the faces, the cell without the guest is magnetic, which may be an artefact. The clean IrAl parts more easily within itself, so this isn't where the joint would break, and its own atoms may also gain by staying on the other face.", "r²SCAN": -0.26, "PBEsol": -0.18, "RPBE": -0.21}, {"member": "metastable form of the coincidence interface of IrAl(110) with O-terminated α-quartz SiO2(0001)", "note": "The clean interface is only metastable. In r²SCAN, at the interface, the cell without the guest is magnetic, which may be an artefact. In r²SCAN, on the faces, the cell without the guest is magnetic, which may be an artefact. The clean IrAl parts more easily within itself, so this isn't where the joint would break, and its own atoms may also gain by staying on the other face. So its faces are metastable, and the value of a guest that disturbs them is unsure by up to about 3.0 eV. The bare oxygen-rich face is far more reactive than a real one, and the lowest way of pairing its oxygens wasn't searched for. The clean interface already has Ir on sites of the crystal's Al (1.3 to 1.4 Å from the plane). Sites here are named by their atoms in the clean cell. So a guest or vacancy in such an atom's place is really on the other sublattice, and its binding includes that antisite's removal, while the other element in its place restores the crystal's order.", "r²SCAN": -0.42, "PBEsol": -0.33, "RPBE": -0.45}, {"member": "coincidence interface of IrAl(110) with O-terminated α-quartz SiO2(0001)", "note": "In r²SCAN, at the interface, the cell without the guest is magnetic, which may be an artefact. The clean IrAl parts more easily within itself, so this isn't where the joint would break, and its own atoms may also gain by staying on the other face. So its faces are metastable, and the value of a guest that disturbs them is unsure by up to about 1.8 eV. The bare oxygen-rich face is far more reactive than a real one, and the lowest way of pairing its oxygens wasn't searched for. The clean interface already has Ir on sites of the crystal's Al (1.3 to 1.4 Å from the plane). Sites here are named by their atoms in the clean cell. So a guest or vacancy in such an atom's place is really on the other sublattice, and its binding includes that antisite's removal, while the other element in its place restores the crystal's order.", "r²SCAN": -0.48, "PBEsol": -0.38, "RPBE": -0.51}], "agreement": {"margin": 0.05, "all methods": {"on_each_member's_sign": {"agree": 3, "disagree": 0}, "on_each_pair's_order": {"agree": 2, "disagree": 0, "too_close_to_tell": 1}}, "PBEsol against r²SCAN": {"on_each_member's_sign": {"agree": 3, "disagree": 0}, "on_each_pair's_order": {"agree": 2, "disagree": 0, "too_close_to_tell": 1}, "mean_difference": 0.09, "mean_absolute_difference_as_percent_of_the_mean_size": 23.3, "mean_absolute_difference_in_changes_between_members_as_percent_of_their_mean_size": 9.1}, "RPBE against r²SCAN": {"on_each_member's_sign": {"agree": 3, "disagree": 0}, "on_each_pair's_order": {"agree": 3, "disagree": 0}, "mean_difference": -0.00333, "mean_absolute_difference_as_percent_of_the_mean_size": 9.5, "mean_absolute_difference_in_changes_between_members_as_percent_of_their_mean_size": 36.4}}}]}